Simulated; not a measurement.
{"formula": "Ba2Mg6PdZn", "space_group": "Fm-3m", "property": "orbital make-up of the electronic states", "method": {"name": "r²SCAN, with Löwdin's projections of the states", "program": "our DFT code", "known_error": "In our tests on 61 crystals, our DFT code and VASP agreed within 0.05 eV on a centre and 1 point on a share nine times in ten, but another choice of orbitals often changes a share by 10 to 60% of itself, and typically moves a centre by 0.1 eV, or by 0.3 for an early metal's d and 0.7 for a metal's p."}, "notes": ["Our DFT code projects the states on free atoms' orbitals, made orthogonal by Löwdin's method, and our own script averages over energy, so counts and shares are approximate.", "A shell's centre is the mean energy of the middle 80% of its filled states, over all its element's atoms, and its marks are the means around their 10% and 90% points. Its count includes its share of the bonds, so a formally empty shell has one too.", "In our tests against measurement (in arXiv:1505.05245 and arXiv:2007.11150), r²SCAN put the d states of Zn and Cd 1.6 to 3.2 eV too high.", "Energies are from the Fermi level, and states are counted down to −12 eV, or −17 for Ba 5p and Zn 3d. A shell may have gaps between its marks, so its centre is a mean and needn't be a level. Weight in a distant band can pull a mark far out, and the centre too.", "Densities of states are of both spins, and are converged to about 5%, except beside narrow peaks and in dips. Those at the Fermi level are averaged over about 0.1 eV, so beside a steep edge they take in its tail.", "The empty d shell of Ba is projected on for the shares, and not for the counts.", "The d shell of Ba is wide enough to take in part of the neighbours' states, so its weight at the Fermi level can be too high.", "These states are calculated without spin–orbit coupling, which would split Ba 5p.", "The remaining notes are on the crystal's structure and ground state.", "r²SCAN can give a metal moments that are too large, or that the real one lacks, and can choose the wrong order."], "caution": "Some of these results are doubtful; see the notes after them.", "values": {"filled_shells": {"Ba 5p": {"electrons_per_atom": 6.0, "centre_eV": -14.18, "lower_mark_eV": -14.3, "upper_mark_eV": -14.1}, "Pd 4d": {"electrons_per_atom": 9.8, "centre_eV": -3.46, "lower_mark_eV": -3.7, "upper_mark_eV": -3.1}, "Zn 3d": {"electrons_per_atom": 10.0, "centre_eV": -7.5, "lower_mark_eV": -7.6, "upper_mark_eV": -7.4}}, "states_at_the_fermi_level_per_eV_per_atom": 0.33, "mean_states_per_eV_per_atom_in_ranges_from_the_fermi_level": {"−1.5 to 0 eV": 0.46, "−0.3 to 0 eV": 0.43, "0 to 0.3 eV": 0.3, "0 to 1.5 eV": 0.47}, "shares_at_the_fermi_level_percent": {"Ba 5d": 44, "Pd 4d": 2, "the rest": 54}, "states_at_the_fermi_level_per_eV_per_atom_of_its_element": {"Ba 5d": 0.72, "Pd 4d": 0.073, "Zn 3d": 0.004}}, "structure": {"cell": {"a": 10.415}, "sites": [["Ba", "8c", 0.25, 0.25, 0.25], ["Mg", "24e", 0.2447, 0, 0], ["Pd", "4a", 0, 0, 0], ["Zn", "4b", 0.5, 0.5, 0.5]], "relaxed_in": "r²SCAN", "starting_structure": "a calculated one from the Alexandria database"}, "ground_state": {"method": "r²SCAN", "program": "our DFT code", "energy_above_hull_meV_per_atom": 55, "magnetic_order": "ferromagnetic"}, "notes_on_the_results": {"notes": ["Within 1.5 eV of the Fermi level the density of states, per eV and atom and averaged over about 0.1 eV, is highest (0.72) at −0.50 eV. It stays above half of that from −1.33 to −0.08 eV. Within 1.5 eV of the Fermi level it is lowest (0.29) at +0.05 eV.", "The rest of the states lies in shells that aren't named, such as most elements' outer s, or in no orbital, as between the atoms. At the Fermi level it is so large that the named shells are a poor description. Most metals' empty p shells aren't projected on, so their neighbours' counts and shares take in part of that weight."]}, "run_times": {"this_property": ["Our DFT code, r²SCAN single point with density of states, 2 runs (10 atoms, 6×6×6 k-mesh, 11×11×11 k-mesh for the density of states, spin-polarised): 20 to 26 s each on 16 vCPUs (AMD EPYC).", "Of these, the runs added for the analysis of the shells (methods run: r²SCAN) used 6.9 vCPU-minutes.", "Of these, the runs added for the analysis of the Fermi level (methods run: r²SCAN) used 5.3 vCPU-minutes.", "A calculation may also rest on runs that weren't added for it."]}}